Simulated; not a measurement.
{"title": "On fluorinated α-Al₂O₃(0001), with 10.2 F per nm², one Al atom takes 3 dmae in exchange for the surface's halide", "sort": "ligand exchange", "process": "A model of a step in thermal atomic layer etching. Materials and reagents are varied systematically, so this pair needn't be a known or workable etch.", "surface": "fluorinated α-Al₂O₃(0001), with 10.2 F per nm². The reacting atom is one of the top Al atoms, chosen for its bonds to F. As prepared it has 2 O and 2 F as neighbours, of which 1 F is terminal. But the starting surface here is a rebuilt form that a search found, 0.97 eV below the prepared one in r²SCAN+rVV10, in which the Al atom has moved 5.5 Å and has 3 F and 3 O as neighbours.", "notation": "Each energy is that of its equation's right side less the left, so it's negative where energy is released. What isn't in square brackets is a gas. dmae is 2-dimethylaminoethoxide.", "series": [{"series": "On fluorides and fluorinated surfaces, a metal atom takes 3 dmae in exchange for the surface's halide", "what_changes": "the surface", "here": "fluorinated α-Al₂O₃(0001), with 10.2 F per nm²"}, {"series": "On fluorinated α-Al₂O₃(0001), with 10.2 F per nm², one Al atom takes 3 of an anionic ligand in exchange for the surface's halide", "what_changes": "the ligand", "here": "dmae"}, {"series": "On fluorinated α-Al₂O₃(0001), with 10.2 F per nm², one Al atom takes one dmae after another", "what_changes": "their number", "here": 3}, {"series": "On fluorides and fluorinated surfaces, a metal atom takes as many dmae as its valence", "what_changes": "the surface", "here": "fluorinated α-Al₂O₃(0001), with 10.2 F per nm²"}], "method": {"slab": "The slab was cut from the bulk crystal, with 4 Al–O₃–Al layers, of which the lowest is held. Some of the top layer's O were each exchanged for two F, at places that were sought with the learned potential PET-MAD and ranked in r²SCAN+rVV10. Its back has the same ending, which is held too. For this record DFT relaxed all but the 42 held atoms of the slab's 154 (Al₅₆O₇₀F₂₈), in a periodic cell of 12.58 by 12.58 Å at 120° (1.37 nm²) that is 30 Å high.", "dft": "Plane-wave PAW DFT in our DFT code, with a cutoff of 570 eV (around which the plane waves fade out), the Γ point alone, Gaussian smearing of 0.02 eV and a dipole correction. Each gas is one molecule in a box, at the same cutoff. Structures were converged on r²SCAN+rVV10's own forces, to 0.03 eV/Å unless a doubt says otherwise, by our optimiser, in which a learned potential only chooses the next point. Each energy is then a single point with a search for lower electronic states, magnetic ones included. The values in HSE06-D3(BJ), rev-vdW-DF2, RPBE and ωB97M-V are such single points on r²SCAN+rVV10's structures, and not those methods' own minima or saddles. RPBE has no dispersion term, so can put a state that dispersion binds, as it does a large adsorbed molecule, far too high.", "search": "Each changed surface was searched with the potential PET-MAD-S 1.6, learned from r²SCAN without spin, with D3(BJ) added, in 432 to 672 relaxations from random starts, short hot dynamics, ligands placed anew and hops of anions. Only forms in which every ligand is whole and bonded to the reacting atom, and no other metal atom has moved by over 1.6 Å, were counted. Those counts include a deeper search, from new starts and with more moves of anions, for the starting surface, the surface with 2 dmae on its Al atom and 2 F fewer, the surface with 3 dmae on its Al atom and 3 F fewer and the surface without its Al atom and 3 F. The prepared surface stays the start unless DFT puts another form over 0.1 eV lower. A further search began from a form of the state before that DFT had relaxed. The vacancy was also searched without the limit on moves, which found nothing over 0.1 eV below the given form. More starts were then made from these states' forms and their relatives' (with other ligands, or more or fewer, on this slab or a like one), and most were first relaxed and ranked with a second learned potential. Such a start led DFT to the given form of [the starting surface], [the surface with 2 dmae on its Al atom and 2 F fewer] and [the surface without its Al atom and 3 F]. This record's counts and times leave out that ranking, and the starts that weren't kept. Molecules' shapes and spins were searched with the learned potential OrbMol-v2. DFT relaxed the lowest one or few of each, and its own lowest is given. A lower form may exist."}, "known_errors": ["This sort missed our check against the temperatures at which chlorosilanes and TiCl₄ begin to etch fluoride powders, which tests only an order. Over 17 cases, the energy of an atom's whole removal from one flat face in r²SCAN+rVV10 put 28 of 38 like pairs (74%) in the measured order, where the mark was 75% and chance gives 50%. Those cases rest on seven slabs, and no other ligand or sort of surface was tested.", "A search with twice the effort and another seed led DFT to a form of one of the changed surfaces over 0.1 eV lower in 11 of 46 repeated cases (by up to 1.33 eV). Those repeats were made without any deeper search. On halides, slabs with 1.5 to 2.1 times the atoms changed 12 cases' energies by 0.076 eV on average (2.1% of their mean size), and by at most 0.22. VASP, on the same structures and where it found the same total moments, changed 26 cases' energies by 0.035 eV on average (1.3% of their mean size), and by at most 0.18. A finer k-mesh changed 24 cases' energies by 0.007 eV on average (0.2% of their mean size), and by at most 0.08.", "With two or more ligands on the atom, one search alone can miss a far lower form. ", "Molecules and crystals passed our check of the changes between like cases, against measured or tabulated enthalpies, which include the vibrations that these energies lack. r²SCAN+rVV10's mean errors, with their shares of the enthalpies' mean size, were 0.17 eV (5%) for 19 sublimations of halides, 0.10 eV (9%) for 13 gaseous dimers and adducts, 0.31 eV (33%) for 9 gas reactions that each exchange two to four F for Cl (half of it from InF₃ alone) and 0.33 eV (35%) for 4 reactions that form gaseous acetylacetonates. In the first two groups its values mostly lie above the enthalpies. On r²SCAN+rVV10's structures the four shares were 4, 8, 50 and 52% in HSE06-D3(BJ); 11, 10, 39 and 46% in rev-vdW-DF2; 43, 42, 41 and 53% in RPBE; 4, 5, 35 and 24% in ωB97M-V.", "Energies are electronic ones, extrapolated to no smearing, with no zero-point, thermal or entropy terms and no spin–orbit coupling. They hold for this slab and coverage, and the slab's size wasn't varied for this case.", "These are differences between minima. No barrier was calculated, nor any decomposition of the ligands, and each gas is the one written molecule, though some would condense or form larger ones."], "values": [{"quantity": "energy to take up the last ligand from its acid", "definition": "[the surface with 2 dmae on its Al atom and 2 F fewer] + Hdmae → [the surface with 3 dmae on its Al atom and 3 F fewer] + HF", "eV": {"r²SCAN+rVV10": -0.03, "HSE06-D3(BJ)": -0.03, "rev-vdW-DF2": 0.12, "RPBE": 1.58, "ωB97M-V": -0.19}, "agreement": "The 4 methods with dispersion disagree on the sign, and span 0.31 eV."}, {"quantity": "energy for the atom to leave with its ligands", "definition": "[the surface with 3 dmae on its Al atom and 3 F fewer] → [the surface without its Al atom and 3 F] + Al(dmae)₃", "eV": {"r²SCAN+rVV10": 6.97, "HSE06-D3(BJ)": 6.98, "rev-vdW-DF2": 6.12, "RPBE": 2.28, "ωB97M-V": 7.18}, "agreement": "The 4 methods with dispersion agree on the sign, and span 1.06 eV, or 15% of r²SCAN+rVV10's value. RPBE, without dispersion, has the same sign as r²SCAN+rVV10."}, {"quantity": "energy for the atom to leave as its plain halide", "definition": "[the starting surface] → [the surface without its Al atom and 3 F] + AlF₃", "eV": {"r²SCAN+rVV10": 4.46, "HSE06-D3(BJ)": 4.29, "rev-vdW-DF2": 3.89, "RPBE": 2.86, "ωB97M-V": 4.3}, "agreement": "The 4 methods with dispersion agree on the sign, and span 0.57 eV, or 13% of r²SCAN+rVV10's value. RPBE, without dispersion, has the same sign as r²SCAN+rVV10."}, {"quantity": "energy of the whole removal from this site", "definition": "[the starting surface] + 3 Hdmae → [the surface without its Al atom and 3 F] + Al(dmae)₃ + 3 HF", "eV": {"r²SCAN+rVV10": 4.22, "HSE06-D3(BJ)": 4.09, "rev-vdW-DF2": 3.8, "RPBE": 3.81, "ωB97M-V": 4.0}, "agreement": "The 4 methods with dispersion agree on the sign, and span 0.42 eV, or 10% of r²SCAN+rVV10's value. RPBE, without dispersion, has the same sign as r²SCAN+rVV10."}], "notes": ["With 3 dmae, 1 of the surface's own F has gone to a new site, and that state's energy includes this, on which the methods can differ much."], "states": {"about": "All of these are r²SCAN+rVV10's, unless a key names another method. An atom's number is its place in the cell, and a bonded neighbour is any atom within about 1.3 times the sum of the covalent radii. A slab's gap and edges are those of the whole thin slab at its k-points, surface states and underside included, so they aren't the material's own. Where a molecule has no bound empty level, its LUMO is a state of its box. The dipole is the whole cell's, and is positive where its positive end is on top. Numbers differ from state to state. Positions are those of the reacting atom, its ligands and their bonded neighbours, or of the atoms around a vacancy, with the vacuum along +z.", "each": [{"state": "the starting surface", "formula": "Al₅₆O₇₀F₂₈", "other_starts_relaxed_by_dft_lie_higher_by_eV": [0.2, 0.27, 0.4, 0.97], "bonded_neighbours_Å": {"Al144": "F136 1.73, F149 1.85, F150 1.91, O127 1.89, O125 1.92, O121 1.93"}, "bonds_that_tie_it_to_the_surface_Å": {"Al144": [1.73, 1.85, 1.89, 1.91, 1.92, 1.93]}, "bader_charges_e": {"Al144": 2.62}, "gap_eV": {"r²SCAN+rVV10": 5.84, "HSE06-D3(BJ)": 6.89}, "band_edges_from_the_vacuum_eV": {"r²SCAN+rVV10": {"highest_filled": -8.89, "lowest_empty": -3.05}, "HSE06-D3(BJ)": {"highest_filled": -9.8, "lowest_empty": -2.9}}, "dipole_e_Å": 0.89, "positions_Å": "O121 10.51 3.51 14.92; O125 9.64 1.13 14.73; O127 12.09 1.51 14.76; F136 9.49 2.67 16.96; Al144 10.77 1.96 16.04; F149 10.54 0.27 16.77; F150 12.40 2.51 16.88"}, {"state": "the surface with 2 dmae on its Al atom and 2 F fewer", "formula": "Al₅₆C₈H₂₀N₂O₇₂F₂₆", "other_starts_relaxed_by_dft_lie_higher_by_eV": [0.16, 0.22, 0.28, 0.32, 3.13, 3.16, 3.22, 3.41], "bonded_neighbours_Å": {"Al144": "F136 1.78, O153 1.80, O169 1.84, O121 1.90, O127 1.91, O125 1.93"}, "bonds_that_tie_it_to_the_surface_Å": {"Al144": [1.78, 1.9, 1.91, 1.93]}, "ligands'_bonds_to_metal_atoms_Å": ["dmae: O153–Al143 1.94, O153–Al144 1.80, N156–Al143 2.15", "dmae: O169–Al144 1.84, O169–Al145 1.88, N172–Al145 2.07"], "rise_from_its_starting_place_Å": -0.01, "bader_charges_e": {"Al144": 2.61, "O153": -1.44, "N156": -1.18, "O169": -1.45, "N172": -1.2, "sum over the ligands": -1.63}, "gap_eV": {"r²SCAN+rVV10": 6.2, "HSE06-D3(BJ)": 6.91}, "dipole_e_Å": 2.73}, {"state": "the surface with 3 dmae on its Al atom and 3 F fewer", "formula": "Al₅₆C₁₂H₃₀N₃O₇₃F₂₅", "other_starts_relaxed_by_dft_lie_higher_by_eV": [0.11, 0.32, 3.75, 3.82, 3.86, 3.86], "bonded_neighbours_Å": {"Al143": "O168 1.82, O152 1.83, O184 1.84, O127 1.84, O121 1.94, O125 2.02"}, "bonds_that_tie_it_to_the_surface_Å": {"Al143": [1.84, 1.94, 2.02]}, "ligands'_bonds_to_metal_atoms_Å": ["dmae: O152–Al140 1.86, O152–Al143 1.83, N155–Al140 2.11", "dmae: O168–Al142 1.89, O168–Al143 1.82, N171–Al142 2.22", "dmae: O184–Al143 1.84, O184–Al144 1.89, N187–Al144 2.17"], "rise_from_its_starting_place_Å": 0.03, "bader_charges_e": {"Al143": 2.6, "O152": -1.46, "N155": -1.2, "O168": -1.46, "N171": -1.16, "O184": -1.45, "N187": -1.15, "sum over the ligands": -2.51}, "gap_eV": {"r²SCAN+rVV10": 5.44, "HSE06-D3(BJ)": 6.06}, "band_edges_from_the_vacuum_eV": {"r²SCAN+rVV10": {"highest_filled": -5.73, "lowest_empty": -0.29}, "HSE06-D3(BJ)": {"highest_filled": -6.56, "lowest_empty": -0.5}}, "dipole_e_Å": 3.28, "positions_Å": "O121 10.50 3.53 14.85; O125 9.65 1.14 14.82; O127 12.20 1.51 14.83; Al140 8.89 4.01 15.68; Al142 9.88 -0.56 15.54; Al143 10.94 2.07 16.06; Al144 13.75 1.74 16.05; O152 9.59 2.88 16.99; C153 9.41 3.06 18.37; C154 8.25 4.02 18.49; N155 8.38 5.05 17.44; C156 7.15 5.86 17.51; C157 9.54 5.94 17.71; H158 10.32 3.47 18.83; H159 9.17 2.12 18.87; H160 8.20 4.50 19.48; H161 7.31 3.49 18.30; H162 7.10 6.58 16.71; H163 6.29 5.20 17.47; H164 7.13 6.41 18.46; H165 9.55 6.76 17.00; H166 9.46 6.36 18.72; H167 10.47 5.38 17.63; O168 10.79 0.45 16.85; C169 11.13 -0.20 18.05; C170 9.81 -0.70 18.60; N171 9.06 -1.31 17.47; C172 9.20 -2.77 17.56; C173 7.64 -0.91 17.56; H174 11.62 0.49 18.74; H175 11.84 -1.01 17.85; H176 9.23 0.15 18.97; H177 9.93 -1.41 19.42; H178 8.72 -3.14 18.48; H179 10.26 -3.03 17.58; H180 8.73 -3.25 16.71; H181 7.21 -1.23 18.51; H182 7.57 0.18 17.47; H183 7.09 -1.36 16.75; O184 12.42 2.79 16.90; C185 12.79 3.89 17.71; C186 14.31 4.00 17.70; N187 14.86 2.63 17.69; C188 14.55 1.95 18.96; C189 16.32 2.62 17.53; H190 12.36 4.82 17.32; H191 12.41 3.74 18.73; H192 14.64 4.49 16.78; H193 14.67 4.58 18.55; H194 13.47 1.85 19.09; H195 14.97 0.95 18.94; H196 14.97 2.52 19.80; H197 16.59 3.18 16.65; H198 16.80 3.08 18.41; H199 16.65 1.60 17.40"}, {"state": "Hdmae", "formula": "C₄H₁₁NO", "bonded_neighbours_Å": {"H1": "O2 0.97"}, "bader_charges_e": {"H1": 0.57, "O2": -1.14, "N5": -1.05}}, {"state": "HF", "formula": "HF", "bonded_neighbours_Å": {"H1": "F2 0.92"}, "bader_charges_e": {"H1": 0.72, "F2": -0.72}}, {"state": "the surface without its Al atom and 3 F", "formula": "Al₅₅O₇₀F₂₅", "other_starts_relaxed_by_dft_lie_higher_by_eV": [0.55, 0.56, 0.66, 0.76, 0.76, 0.93], "bonded_neighbours_Å": {"O125": "Al143 1.69, Al119 1.81, Al106 1.92", "O127": "Al144 1.74, Al113 1.78, Al106 1.87", "O121": "Al141 1.74, Al117 1.78, Al106 1.86", "Al141": "F147 1.64, F134 1.88, O133 1.74, O121 1.74", "Al143": "O125 1.69, O120 1.70, O129 1.71", "F148": "Al144 1.64", "Al119": "O133 1.77, O125 1.81, O88 1.90, O101 1.94, O98 2.00, F136 1.81", "F136": "Al119 1.81, Al110 1.83"}, "gap_eV": {"r²SCAN+rVV10": 5.66, "HSE06-D3(BJ)": 6.65}, "dipole_e_Å": 0.97, "positions_Å": "Al119 8.04 1.61 13.92; O121 10.47 3.60 14.77; O125 9.54 1.13 14.81; O127 12.18 1.55 14.78; F136 6.96 0.37 14.67; Al141 8.96 3.99 15.53; Al143 9.84 -0.53 15.00; F148 13.44 2.67 17.14"}, {"state": "Al(dmae)₃", "formula": "AlC₁₂H₃₀N₃O₃", "other_starts_relaxed_by_dft_lie_higher_by_eV": [0.07], "bonded_neighbours_Å": {"Al1": "O2 1.74, O34 1.77, O18 1.77, N21 2.10, N37 2.12"}, "bader_charges_e": {"Al1": 2.56, "O2": -1.41, "N5": -1.04, "O18": -1.38, "N21": -1.16, "O34": -1.37, "N37": -1.16}, "homo_lumo_gap_eV": {"r²SCAN+rVV10": 4.89, "HSE06-D3(BJ)": 5.31}, "positions_Å": "Al1 9.04 9.18 12.34; O2 8.98 8.00 11.05; C3 7.96 7.63 10.19; C4 8.42 7.59 8.74; N5 8.62 8.91 8.14; C6 7.36 9.54 7.80; C7 9.48 8.84 6.97; H8 7.61 6.61 10.42; H9 7.07 8.28 10.29; H10 9.38 7.07 8.72; H11 7.70 7.00 8.13; H12 6.72 9.62 8.68; H13 7.54 10.55 7.42; H14 6.81 8.98 7.03; H15 10.44 8.42 7.25; H16 9.04 8.21 6.17; H17 9.64 9.84 6.57; O18 7.66 10.30 12.38; C19 7.73 11.45 11.60; C20 8.91 11.35 10.62; N21 10.04 10.73 11.35; C22 11.07 10.26 10.41; C23 10.63 11.67 12.31; H24 7.83 12.35 12.23; H25 6.80 11.58 11.01; H26 9.19 12.33 10.21; H27 8.67 10.67 9.80; H28 11.83 9.73 10.98; H29 10.60 9.58 9.70; H30 11.53 11.10 9.88; H31 11.44 11.18 12.84; H32 11.00 12.56 11.79; H33 9.88 11.98 13.04; O34 10.46 8.98 13.37; C35 10.45 8.01 14.37; C36 9.20 7.14 14.22; N37 8.08 8.03 13.85; C38 6.92 7.27 13.39; C39 7.69 8.90 14.97; H40 11.33 7.36 14.30; H41 10.48 8.47 15.37; H42 8.96 6.58 15.14; H43 9.33 6.44 13.40; H44 6.48 6.68 14.21; H45 7.22 6.60 12.59; H46 6.17 7.96 13.01; H47 6.88 9.55 14.64; H48 7.37 8.29 15.83; H49 8.53 9.52 15.27"}, {"state": "AlF₃", "formula": "AlF₃", "bonded_neighbours_Å": {"Al1": "F4 1.63, F3 1.63, F2 1.63"}, "bader_charges_e": {"Al1": 2.6, "F4": -0.87}}]}, "run_times": ["r²SCAN+rVV10 relaxation in our DFT code, with the learned potential PET-MAD choosing the steps, 46 runs (150 to 199 atoms): 53 to 509 s each on 16 vCPUs (AMD EPYC, AMD EPYC 9755, Intel Xeon, Intel Xeon 6975P-C).", "r²SCAN+rVV10 single point in our DFT code, with a search for lower electronic states, 45 runs (150 to 199 atoms): 54 to 260 s each on 16 vCPUs (AMD EPYC, AMD EPYC 9755, Intel Xeon, Intel Xeon 6975P-C).", "search for low forms with the learned potential PET-MAD and D3(BJ), 15 runs (150 to 199 atoms): 1,231 to 8,905 s each on 16 vCPUs (AMD EPYC, Intel Xeon).", "search for low forms with the learned potential PET-MAD and D3(BJ), 2 runs (154 atoms): 2,964 to 3,187 s each on 32 vCPUs (AMD EPYC, Intel Xeon).", "rev-vdW-DF2 single point in our DFT code, with a search for lower electronic states, 5 runs (150 to 199 atoms): 75 to 121 s each on 16 vCPUs (AMD EPYC, AMD EPYC 9755).", "RPBE single point in our DFT code, with a search for lower electronic states, 5 runs (150 to 199 atoms): 62 to 82 s each on 16 vCPUs (AMD EPYC 9755, Intel Xeon).", "HSE06-D3(BJ) single point in our DFT code, with a search for lower electronic states, 5 runs (150 to 199 atoms): 13 to 21 s each on one H100.", "ωB97M-V single point in our DFT code, with a search for lower electronic states, 5 runs (150 to 199 atoms): 32 to 37 s each on one H100.", "search for a molecule's low forms with the learned potential OrbMol-v2, 4 runs (2 to 49 atoms): 16 to 427 s each on 8 vCPUs (AMD EPYC).", "r²SCAN+rVV10 relaxation of a molecule in our DFT code, with the learned potential OrbMol-v2 choosing the steps, 5 runs (2 to 49 atoms): 12 to 100 s each on 16 vCPUs (AMD EPYC, Intel Xeon).", "r²SCAN+rVV10 single point of a molecule in our DFT code, with a search for lower electronic states, 3 runs (2 to 17 atoms): 29 to 51 s each on 8 vCPUs (AMD EPYC).", "rev-vdW-DF2 single point of a molecule in our DFT code, with a search for lower electronic states, 3 runs (2 to 17 atoms): 18 to 31 s each on 8 vCPUs (AMD EPYC).", "RPBE single point of a molecule in our DFT code, with a search for lower electronic states, 3 runs (2 to 17 atoms): 9 to 18 s each on 8 vCPUs (AMD EPYC).", "HSE06-D3(BJ) single point of a molecule in our DFT code, with a search for lower electronic states (17 atoms): 17 s on one H200.", "ωB97M-V single point of a molecule in our DFT code, with a search for lower electronic states (17 atoms): 19 s on one H200.", "HSE06-D3(BJ) single point of a molecule in our DFT code, with a search for lower electronic states, 2 runs (2 to 4 atoms): 19 to 20 s each on 8 vCPUs (AMD EPYC).", "ωB97M-V single point of a molecule in our DFT code, with a search for lower electronic states, 2 runs (2 to 4 atoms): 63 to 66 s each on 8 vCPUs (AMD EPYC).", "r²SCAN+rVV10 single point of a molecule in our DFT code, with a search for lower electronic states, 2 runs (49 atoms): 51 to 64 s each on 16 vCPUs (AMD EPYC).", "rev-vdW-DF2 single point of a molecule in our DFT code, with a search for lower electronic states (49 atoms): 60 s on 16 vCPUs (Intel Xeon).", "RPBE single point of a molecule in our DFT code, with a search for lower electronic states (49 atoms): 27 s on 16 vCPUs (AMD EPYC 9R45).", "HSE06-D3(BJ) single point of a molecule in our DFT code, with a search for lower electronic states (49 atoms): 129 s on 16 vCPUs (AMD EPYC).", "ωB97M-V single point of a molecule in our DFT code, with a search for lower electronic states (49 atoms): 201 s on 16 vCPUs (AMD EPYC)."]}